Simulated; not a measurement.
{"material": "amorphous Sr₀.₆Ti₀.₄O₁.₄ on 4H-SiC", "family": "amorphous insulators on GaN and silicon carbide", "design": {"channel": "4H-SiC", "host": "Sr", "guest": "Ti", "share": 0.4, "nitrogen": 0}, "what": "one cell of amorphous Sr₀.₆Ti₀.₄O₁.₄", "formula": "Sr26Ti17O60", "method": "Quenched from the melt with the learned potential PET-MAD, which also gave the vibrations, and relaxed with its cell in r²SCAN (our DFT code). The gap with vibrations is from one snapshot, so its difference from the gap at rest is noisy. A gap is at Γ. It passes over one filled level for every 20 anions, and up to as many empty ones that are spread over fewer than ten atoms. The optical permittivity is from r²SCAN in VASP.", "check_against_measurements": {"summary": "Barriers for holes were compared with 18 photoemission values from three groups, mostly of simple oxides on GaN. A change of insulator within one group's values was 0.63 eV off, against 1.03 eV for predicting no change, but among the metal oxides alone it was hardly better than predicting no change. Barriers for electrons failed the same check (1.6 eV off, no better than no change), and oxynitrides, the interface's own dipole and the other properties are unchecked.", "properties": {"barrier for holes": {"bar": "missed, with an error in a change of 0.63 eV, where 0.5 was allowed and predicting no change gives 1.03", "least_change_taken_as_resolved": "0.65 eV"}}, "failed": {"barrier for electrons": "an error in a change of 1.63 eV, against a bar of 0.50 and 1.60 for predicting no change"}}, "known_limit": "Against 12 measured cases on GaN and SiC, ten of this method's conduction edges were within about 0.8 eV, as often high as low. MgO's was about 3 eV too low, and that of an oxide of Al and Ti 1.5 eV too high. So a change in the barrier for electrons between insulators was no better than predicting none.", "caveats": ["By our own rule, a cell is partly crystallised if its cations' strongest Bragg peak is over half a perfect crystal's. Glassy ones have 0.15 to 0.4 of it, and some lie between.", "The hybrid's gaps of these glasses can miss those of real films by about 2 eV either way. Silica's is 9.9 eV against a measured 8.9 (Afanas'ev and Stesmans, 2000), and MgO's barriers on GaN are 2.3 eV for holes and 0.1 for electrons, against a measured 1.2 and 2.8 (Supardan and colleagues, 2019)."], "quench_ps": 14.1, "partly_crystallised": false, "density_g_cm3": 3.892, "optical_permittivity_zz": 3.289, "gap_ev": {"r2scan": 3.724, "hse06": 4.755, "dielectric_dependent_pbe0": 5.985, "dielectric_dependent_pbe0_with_vibrations": 5.694}, "cations": {"Sr": {"anions_around": 6.154, "median_bond_angstrom": 2.545}, "Ti": {"anions_around": 4.529, "median_bond_angstrom": 1.834}}, "largest_force_left_ev_angstrom": 0.068, "structure_from_learned_potential": {"lattice_angstrom": [[12.043, 0.0, 0.0], [0.0, 12.043, 0.0], [0.0, 0.0, 12.043]], "sites_fractional": [["O", 0.4479, 0.4799, 0.2206], ["O", 0.0645, 0.549, 0.1581], ["O", 0.0662, 0.9415, 0.8508], ["Ti", 0.0575, 0.8775, 0.177], ["O", 0.4183, 0.2663, 0.212], ["O", 0.1954, 0.7927, 0.2098], ["Sr", 0.6803, 0.4897, 0.8683], ["O", 0.2428, 0.9866, 0.6979], ["O", 0.1544, 0.174, 0.7869], ["Sr", 0.8936, 0.659, 0.105], ["O", 0.7377, 0.6392, 0.5202], ["O", 0.0638, 0.7505, 0.0528], ["Ti", 0.5835, 0.9932, 0.618], ["Sr", 0.1652, 0.7074, 0.3958], ["O", 0.8552, 0.1223, 0.5243], ["Sr", 0.4108, 0.4993, 0.5764], ["O", 0.5285, 0.9726, 0.2656], ["Sr", 0.1104, 0.747, 0.86], ["O", 0.4086, 0.3347, 0.4557], ["Sr", 0.7305, 0.7518, 0.6882], ["Sr", 0.7031, 0.4373, 0.5008], ["Ti", 0.1683, 0.6581, 0.1287], ["Ti", 0.4028, 0.6037, 0.3202], ["O", 0.9975, 0.3251, 0.6077], ["O", 0.4863, 0.0901, 0.6743], ["Sr", 0.0987, 0.3087, 0.9295], ["O", 0.6976, 0.7136, 0.0977], ["O", 0.0481, 0.9964, 0.0899], ["Ti", 0.484, 0.3709, 0.3246], ["O", 0.8486, 0.8798, 0.5912], ["Sr", 0.5616, 0.244, 0.0539], ["O", 0.5498, 0.8461, 0.6328], ["Sr", 0.9321, 0.421, 0.2414], ["O", 0.3853, 0.2949, 0.6794], ["Ti", 0.8678, 0.0276, 0.6441], ["O", 0.7445, 0.9049, 0.9747], ["O", 0.8251, 0.0706, 0.2587], ["Ti", 0.2258, 0.5237, 0.781], ["Sr", 0.8965, 0.9421, 0.3897], ["O", 0.9069, 0.3852, 0.883], ["Sr", 0.3559, 0.1167, 0.8236], ["Sr", 0.1875, 0.0124, 0.4675], ["Sr", 0.5531, 0.795, 0.426], ["Ti", 0.4592, 0.2216, 0.5684], ["O", 0.3617, 0.6621, 0.4601], ["Sr", 0.9017, 0.0264, 0.9541], ["O", 0.4804, 0.7099, 0.2547], ["O", 0.2892, 0.6644, 0.7741], ["Ti", 0.9956, 0.8048, 0.5973], ["Sr", 0.437, 0.6464, 0.9118], ["Sr", 0.7039, 0.1665, 0.3808], ["Sr", 0.9415, 0.4871, 0.7091], ["O", 0.5199, 0.2546, 0.8557], ["O", 0.6043, 0.2562, 0.5555], ["O", 0.5047, 0.8182, 0.9958], ["O", 0.624, 0.334, 0.298], ["O", 0.9197, 0.8255, 0.2114], ["O", 0.2011, 0.2455, 0.1153], ["O", 0.7409, 0.8054, 0.36], ["O", 0.0261, 0.9817, 0.6083], ["O", 0.214, 0.4765, 0.6413], ["O", 0.8211, 0.5783, 0.3021], ["O", 0.4917, 0.4966, 0.7641], ["O", 0.1442, 0.799, 0.5708], ["O", 0.5789, 0.0168, 0.4698], ["O", 0.9613, 0.733, 0.4594], ["Ti", 0.1052, 0.0323, 0.744], ["O", 0.2848, 0.4042, 0.8734], ["Ti", 0.4396, 0.3811, 0.8426], ["Ti", 0.8196, 0.6879, 0.4064], ["Ti", 0.6506, 0.7874, 0.976], ["O", 0.7417, 0.2291, 0.9607], ["O", 0.7148, 0.028, 0.6888], ["Ti", 0.3209, 0.1632, 0.1567], ["O", 0.4891, 0.4374, 0.9791], ["O", 0.9586, 0.7139, 0.7078], ["O", 0.781, 0.4521, 0.0789], ["O", 0.7483, 0.4312, 0.6965], ["O", 0.3684, 0.901, 0.4313], ["O", 0.262, 0.5884, 0.2581], ["O", 0.0781, 0.1959, 0.4312], ["Sr", 0.7009, 0.2316, 0.7488], ["Sr", 0.1951, 0.2836, 0.5987], ["O", 0.3912, 0.1121, 0.0358], ["O", 0.0766, 0.9527, 0.3137], ["Ti", 0.9507, 0.245, 0.4945], ["O", 0.2674, 0.6266, 0.0223], ["Sr", 0.0285, 0.1401, 0.2229], ["O", 0.3123, 0.0528, 0.265], ["Sr", 0.7206, 0.9148, 0.1868], ["Sr", 0.3341, 0.8127, 0.6288], ["Ti", 0.4303, 0.021, 0.3734], ["Sr", 0.3878, 0.8719, 0.1541], ["O", 0.9555, 0.2762, 0.0874], ["O", 0.5247, 0.5154, 0.4036], ["O", 0.8622, 0.3257, 0.4045], ["O", 0.3715, 0.126, 0.4799], ["Sr", 0.3025, 0.4347, 0.1022], ["O", 0.6545, 0.6854, 0.8616], ["O", 0.9197, 0.0955, 0.7641], ["Ti", 0.8426, 0.3318, 0.0048], ["Sr", 0.6388, 0.5512, 0.2014], ["O", 0.0928, 0.5367, 0.8375]]}, "structure_after_r2scan": {"lattice_angstrom": [[11.94, -0.017, 0.214], [-0.017, 12.089, 0.144], [0.214, 0.144, 11.982]], "sites_fractional": [["O", 0.4458, 0.4819, 0.2266], ["O", 0.0692, 0.5601, 0.1532], ["O", 0.9873, 0.9514, 0.7938], ["Ti", 0.0539, 0.8836, 0.1498], ["O", 0.4145, 0.2742, 0.2159], ["O", 0.2021, 0.8095, 0.1761], ["Sr", 0.6734, 0.5041, 0.8622], ["O", 0.2357, 0.9336, 0.7675], ["O", 0.1694, 0.1542, 0.8161], ["Sr", 0.8952, 0.6562, 0.0895], ["O", 0.7471, 0.6357, 0.5187], ["O", 0.0655, 0.7581, 0.0329], ["Ti", 0.5898, 0.9822, 0.6236], ["Sr", 0.1893, 0.7546, 0.3725], ["O", 0.8694, 0.1055, 0.5203], ["Sr", 0.3899, 0.4911, 0.5821], ["O", 0.5293, 0.9687, 0.2745], ["Sr", 0.0994, 0.7617, 0.8348], ["O", 0.4074, 0.321, 0.4633], ["Sr", 0.7462, 0.7663, 0.6795], ["Sr", 0.7028, 0.4353, 0.5122], ["Ti", 0.1714, 0.6677, 0.1116], ["Ti", 0.4018, 0.6048, 0.3194], ["O", 0.0021, 0.3211, 0.5964], ["O", 0.5056, 0.0848, 0.6941], ["Sr", 0.1092, 0.2913, 0.9519], ["O", 0.6958, 0.7207, 0.0878], ["O", 0.0348, 0.0055, 0.0638], ["Ti", 0.4852, 0.3723, 0.3331], ["O", 0.9057, 0.8803, 0.5819], ["Sr", 0.5668, 0.252, 0.0682], ["O", 0.5435, 0.8386, 0.6336], ["Sr", 0.9588, 0.4275, 0.265], ["O", 0.3857, 0.2841, 0.6909], ["Ti", 0.8931, 0.031, 0.6592], ["O", 0.7242, 0.9241, 0.9741], ["O", 0.8205, 0.0672, 0.2566], ["Ti", 0.2149, 0.5235, 0.8029], ["Sr", 0.8968, 0.937, 0.3825], ["O", 0.9334, 0.3549, 0.8855], ["Sr", 0.3728, 0.0992, 0.8499], ["Sr", 0.1772, 0.0338, 0.4442], ["Sr", 0.5523, 0.7876, 0.4288], ["Ti", 0.459, 0.2135, 0.5785], ["O", 0.358, 0.6583, 0.4607], ["Sr", 0.8723, 0.0515, 0.9454], ["O", 0.4869, 0.7107, 0.2571], ["O", 0.2822, 0.6581, 0.7624], ["Ti", 0.998, 0.7637, 0.5763], ["Sr", 0.4345, 0.6569, 0.8932], ["Sr", 0.708, 0.1678, 0.3846], ["Sr", 0.9513, 0.4684, 0.7169], ["O", 0.5133, 0.2543, 0.8748], ["O", 0.6057, 0.2527, 0.5593], ["O", 0.4957, 0.8206, 0.9868], ["O", 0.6222, 0.3304, 0.2911], ["O", 0.9186, 0.8269, 0.1939], ["O", 0.1999, 0.2421, 0.1269], ["O", 0.7444, 0.8013, 0.3611], ["O", 0.0723, 0.0723, 0.6192], ["O", 0.1959, 0.4569, 0.6731], ["O", 0.8166, 0.5724, 0.2894], ["O", 0.486, 0.4928, 0.7609], ["O", 0.1394, 0.813, 0.5661], ["O", 0.5772, 0.0153, 0.476], ["O", 0.973, 0.7086, 0.4338], ["Ti", 0.1183, 0.0263, 0.7566], ["O", 0.2806, 0.4022, 0.8926], ["Ti", 0.4356, 0.3817, 0.8537], ["Ti", 0.8225, 0.6785, 0.3942], ["Ti", 0.6451, 0.7975, 0.9688], ["O", 0.7495, 0.2285, 0.9789], ["O", 0.7333, 0.9799, 0.6733], ["Ti", 0.3224, 0.1666, 0.1712], ["O", 0.4897, 0.4461, 0.9808], ["O", 0.9534, 0.6836, 0.697], ["O", 0.7736, 0.4704, 0.0432], ["O", 0.751, 0.4207, 0.7059], ["O", 0.3595, 0.8928, 0.4296], ["O", 0.2649, 0.6094, 0.2501], ["O", 0.0718, 0.2075, 0.3981], ["Sr", 0.6912, 0.2298, 0.7516], ["Sr", 0.189, 0.2637, 0.6241], ["O", 0.3967, 0.1022, 0.0569], ["O", 0.078, 0.9505, 0.293], ["Ti", 0.9529, 0.2381, 0.4897], ["O", 0.2695, 0.621, 0.0078], ["Sr", 0.0131, 0.14, 0.2118], ["O", 0.3158, 0.0617, 0.2856], ["Sr", 0.7207, 0.9125, 0.1854], ["Sr", 0.3303, 0.8112, 0.6283], ["Ti", 0.4327, 0.0154, 0.3864], ["Sr", 0.3957, 0.886, 0.1495], ["O", 0.9503, 0.3022, 0.1103], ["O", 0.521, 0.508, 0.4107], ["O", 0.8542, 0.3206, 0.4122], ["O", 0.3671, 0.1091, 0.507], ["Sr", 0.3021, 0.4406, 0.1089], ["O", 0.6573, 0.7018, 0.8506], ["O", 0.8677, 0.1324, 0.7565], ["Ti", 0.8468, 0.3404, 0.0075], ["Sr", 0.6382, 0.5517, 0.1879], ["O", 0.0813, 0.5524, 0.8559]]}, "run_times": ["r²SCAN and HSE06 on the channel's crystal in our DFT code (8 atoms): 8 s on 16 vCPUs (Intel Xeon).", "melt, quench and vibrations of the glass with PET-MAD, 6 runs (103 atoms): 1,849 to 2,406 s each on 4 vCPUs (AMD EPYC).", "r²SCAN relaxation of the glass in our DFT code, 6 runs (103 atoms): 170 to 1,278 s each on 16 vCPUs (AMD EPYC, Intel Xeon).", "levels of the glass in our DFT code, once with HSE06 and twice with dielectric-dependent PBE0, 6 runs (103 atoms): 339 to 687 s each on 16 vCPUs (AMD EPYC, Intel Xeon).", "melt and quench of the insulator on the channel with PET-MAD, 10 runs (276 atoms): 1,218 to 10,679 s each on 16 vCPUs (AMD EPYC).", "r²SCAN relaxation of the stack in our DFT code, 10 runs (372 atoms): 248 to 856 s each on 16 vCPUs (AMD EPYC, Intel Xeon)."]}